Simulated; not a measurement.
{"formula": "Cs2Pd3USe6", "space_group": "Fmmm", "property": "Bader charges", "method": {"name": "r²SCAN+rVV10, with Bader's analysis of the density", "program": "our DFT code", "known_error": "In our tests on over 100 crystals, our DFT code's and VASP's mean charges of an element differed by 0.01 e in the median, and by about 0.3 e at most, in perchlorates, where our DFT code's match a calculation with all the electrons."}, "notes": ["Sites are numbered by element in the order of the structure's list, and are given only where an element's atoms differ by 0.05 e or more.", "A Bader charge is not an oxidation state: in a salt it's usually smaller, and in an alloy it also counts how the atoms share the space.", "Our own script averages the atoms' charges, and gives any maximum of the density on a bond between two like atoms of a non-metal or metalloid to those atoms.", "The values leave out spin–orbit coupling.", "The remaining notes are on the crystal's structure and ground state.", "A partly filled 5f shell has several states in r²SCAN, and a calculation can end in one that is up to 0.1 eV per atom above the lowest, with another gap and another ranking of the magnetic orders.", "The ground state's moments on uranium are the spins alone, without the orbital moments that spin–orbit coupling brings. The real moments on uranium, and their order, may be quite different, or they may vanish.", "r²SCAN puts the filled 5f levels of uranium too high and the empty ones too low, so the real gap may be much wider than r²SCAN's.", "r²SCAN+rVV10 can choose the wrong magnetic order, or give one to a crystal that really has none."], "caution": "The crystal's structure or ground state is in some doubt; see the notes after the results.", "values": {"mean_charges_e": {"Cs": 0.81, "Pd": 0.11, "U": 1.95, "Se": -0.65}, "charges_of_unlike_sites_e": {"Cs1": 0.79, "Cs2": 0.84}, "mean_basin_volumes_Å3": {"Cs": 37.4, "Pd": 21.1, "U": 20.1, "Se": 31.2}}, "structure": {"cell": {"a": 10.11, "b": 15.603, "c": 17.588}, "sites": [["Cs", "8f", 0.25, 0.25, 0.25], ["Cs", "8h", 0, 0.1969, 0], ["Pd", "8g", 0.3285, 0, 0], ["Pd", "16n", 0.1642, 0, 0.1591], ["U", "8i", 0, 0, 0.3326], ["Se", "16m", 0, 0.1077, 0.2002], ["Se", "32p", 0.1904, 0.11, 0.4001]], "relaxed_in": "r²SCAN+rVV10", "starting_structure": "a measured one from the Crystallography Open Database"}, "ground_state": {"method": "r²SCAN+rVV10", "program": "our DFT code", "energy_above_hull_meV_per_atom": 0, "magnetic_order": "ferromagnetic", "kind_of_order_is_decided_in_this_method": false}, "notes_on_the_results": {"notes": ["The remaining notes are on the crystal's structure and ground state.", "The magnetic order is undecided, since the lowest states are too close to rank with confidence.", "The gap depends on the order: in r²SCAN+rVV10 and on the same k-points, another state, with opposed spins and no net moment, has a gap that is 0.10 eV wider.", "The ground state's band edges weren't searched for again with spin–orbit coupling, so its gap with that may be too wide."]}, "run_times": {"this_property": ["Our DFT code, r²SCAN+rVV10 single point with Bader charges (24 atoms, 4×4×4 k-mesh, spin-polarised): 2.9 min on 16 vCPUs (AMD EPYC)."]}}